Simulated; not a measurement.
{"formula": "LaCu5", "space_group": "P6/mmm", "property": "phonon-limited electrical resistivity", "method": {"name": "Harmonic phonons and their coupling to the electrons by linear response in r²SCAN, without spin–orbit coupling, and then the Boltzmann equation, whose result our own script scales to the converged plasma energy", "program": "dft", "known_error": "In our tests it gave 0.35 to 1.6 times the measured resistivities of 37 compounds, and typically 0.85 times."}, "notes": ["The mesh of phonons stands for a supercell 12 Å wide. The electrons' smearing of 0.4 eV, with which the phonons were calculated, can hide a weak charge-density wave. For the sums over the Fermi surface, the phonons and their coupling were interpolated onto a much denser mesh.", "The resistivity that is given without an axis is the inverse of the conductivity's mean over directions, the mean free path is a mean too, and the plasma energy a root mean square.", "In our tests on 20 superconductors, λ in r²SCAN was typically 1.5 times the value inferred from experiment."], "caution": "Some of these results are doubtful; see the notes after them.", "structure": {"cell": {"a": 5.156, "c": 4.052}, "sites": [["La", "1a", 0, 0, 0], ["Cu", "2c", "1/3", "2/3", 0], ["Cu", "3g", 0.5, 0, 0.5]], "relaxed_in": "r²SCAN", "starting_structure": "a calculated one from the Materials Project"}, "values": {"resistivity_300K_microohm_cm": 23, "resistivity_by_axis_300K_microohm_cm": {"a": 33, "c": 14}, "resistivity_rise_300K_percent_per_K": 0.35, "resistivity_77K_microohm_cm": 4.5, "resistivity_of_8nm_wire_along_best_of_three_axes_300K_microohm_cm": 19, "current_weighted_mean_free_path_300K_nm": 5.1, "drude_lifetime_300K_fs": 8.0, "electronic_thermal_conductivity_by_wiedemann_franz_300K_W_per_m_K": 32, "plasma_energy_eV": 5.1, "plasma_energy_by_axis_eV": {"a": 4.1, "c": 6.7}, "root_mean_square_fermi_speed_1e6_m_per_s": 0.5, "states_of_both_spins_at_fermi_level_per_eV_per_atom": 0.62, "electron_phonon_coupling_lambda": 0.5, "transport_electron_phonon_coupling": 0.53, "phonon_energy_below_which_half_of_the_transport_coupling_lies_meV": 12, "phonon_energy_below_which_half_of_the_resistivity_at_77K_lies_meV": 10}, "ground_state": {"method": "r²SCAN", "program": "dft", "energy_above_hull_meV_per_atom": 0, "magnetic_order": "none"}, "notes_on_the_results": {"notes": ["In μΩ cm, the resistivity is 1207 times the transport coupling, λ_tr, over the square of the plasma energy in eV, times 0.98 for how fully 300 K excites the phonons, and times 0.97 for the rest: the current favours the states that scatter least, and the bands change within kT of the Fermi level. The rise with temperature and the value at 77 K are by Ziman's formula, which at 77 K lay 10 to 80% above the full Boltzmann equation in our tests.", "The wire is a square one along c, the best of three directions at right angles, whose walls scatter every electron diffusely. Wires in other directions may differ: in our two tests on cubic metals, they gave up to 7% more in NiAl, and about twice as much in ReO₃.", "The mean free path isn't scaled to the converged plasma energy, and its convergence with the mesh for the Fermi surface wasn't checked. With an eighth of the points on the mesh for the Fermi surface, the resistivity comes out within 1%, and the wire's differs by under 1%. The full mesh's density of states is within 3% of the converged one. The phonons' own mesh wasn't refined. The phonons were calculated directly at none of the wavevectors that would double the primitive cell, so an instability there could be missed.", "The remaining notes are on the crystal's structure and ground state.", "Learned potentials relaxed some other structures of this formula and put them higher, and DFT didn't calculate them, so one may still be lower."]}, "run_times": {"this_property": ["r²SCAN single point, 2 runs (6 atoms): 14 s (150 k-points) and 14 s (1,200 k-points) on 4 vCPUs (Intel Xeon).", "r²SCAN relaxation (6 atoms, 441 k-points, 5 steps): 14 s on 4 vCPUs (Intel Xeon).", "r²SCAN DFPT electron–phonon coupling with its ground state, Boltzmann resistivity and Eliashberg equations (6 atoms, 9×9×9 k-mesh, 3×3×3 q-mesh, 20×20×20 fine k- and q-mesh): 5.9 min on 60 vCPUs (Intel Xeon).", "Together these used 5.9 vCPU-hours."]}}